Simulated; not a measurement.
{"formula": "PuNbO6", "space_group": "R-3", "property": "refractive index and optical absorption", "method": {"name": "r²SCAN by independent particles, moved to HSE06's gap, without excitons, local fields, phonons or spin–orbit coupling", "program": "dft", "known_error": "We have no test on magnets, and in our tests on 54 other crystals with direct gaps over 1.2 eV, it missed the refractive index measured below the gap by 3% on average."}, "notes": ["In a magnet one shift for all transitions is crude, and those within an ion's own shell, which colour many such crystals, are missing. With Pu, spin–orbit coupling could lower the edge by anything from almost nothing to about 1.2 eV, and no value from this spectrum is corrected for that. If p, d or f levels of Pu form a band edge, spin–orbit coupling mixes them, which can brighten a weak or forbidden transition, though not one that parity forbids. r²SCAN misplaces the f levels of Pu, so the transitions from or to them are unreliable.", "Spin–orbit coupling, which is left out, splits a partly filled f shell, and may change the gap and this spectrum markedly.", "The onsets share the error of HSE06's gap. We have no test on such magnets, and in our tests on four magnetic dioxides of actinides HSE06 missed the measured gap by 0.3 eV on average.", "The remaining notes are on the crystal's structure and ground state.", "A partly filled 5f shell has several states in r²SCAN, and a calculation can end in one that is up to 0.1 eV per atom above the lowest, with another gap and another ranking of the magnetic orders.", "r²SCAN puts the filled 5f levels of plutonium too high and the empty ones too low, so the real gap may be much wider than r²SCAN's, as it was by 1.5 to 2 eV in our tests of three dioxides.", "With spin–orbit coupling a gap in r²SCAN is usually too narrow, so it needn't be nearer the real one than the gap without.", "r²SCAN can choose the wrong magnetic order, or give one to a crystal that really has none."], "caution": "Some of these results are doubtful; see the notes after them.", "values": {"refractive_index_at_long_wavelengths": 2.68, "electronic_permittivity": 7.16, "refractive_index_at_589_nm": 3.07, "refractive_index_at_589_nm_by_polarisation": {"across c": 3.06, "along c": 3.1}, "birefringence_at_long_wavelengths": 0.04, "birefringence_at_589_nm": 0.05, "abbe_number": null, "onset_of_direct_absorption_at_1_per_μm_eV": 2.44, "onset_above_band_gap_eV": 0.16, "onset_of_direct_absorption_at_10_per_μm_eV": 2.64, "direct_absorption_at_589_nm_per_μm": 0, "efficiency_of_an_ideal_solar_cell_0.5_μm_thick_by_direct_absorption_percent": 12.7}, "structure": {"cell": {"a": 5.387, "c": 13.715}, "sites": [["Pu", "3a", 0, 0, 0], ["Nb", "3b", 0, 0, 0.5], ["O", "18f", 0.0016, 0.4174, 0.2497]], "relaxed_in": "r²SCAN", "starting_structure": "a calculated one from the Alexandria database"}, "ground_state": {"method": "r²SCAN", "program": "dft", "energy_above_hull_meV_per_atom": 168, "magnetic_order": "antiferromagnetic"}, "notes_on_the_results": {"notes": ["Every transition is moved up by 0.87 eV, which makes the least direct gap 2.42 eV, as in HSE06. The band gap in HSE06 is 2.29 eV, and without phonons nothing is absorbed between the two.", "The transition across r²SCAN's least direct gap is forbidden or nearly so: its Kane energy 2|p|²/m is under 0.01 eV. The first transition at that point whose mean Kane energy is 1 eV or more lies 2.64 eV higher.", "The polarisations' onsets lie close together: their spread, from where one reaches 1 per μm to where all do, is 0.04 eV.", "Up to 9 eV, the mean ε₂, smoothed by 0.1 eV, has peaks of 9.6 at 3.1 eV, 9.1 at 4.8 eV and 9.6 at 6.4 eV.", "The mean index rises by 0.6936 from 656 to 486 nm, for an Abbe number of 3.0, which doesn't count, since the crystal absorbs at or near those wavelengths.", "Sunlight (AM1.5G) offers 9.1 mA/cm² above the band gap of 2.29 eV, of which a film 500 nm thick on a mirror, with no reflection at its front, absorbs 6.9 by direct transitions. With only the radiative loss of a perfect absorber with that gap, a film's efficiency would be 12.7%.", "The order of its spins splits polarisations that the given structure makes alike, so the spread of the onsets is unsure, and the birefringence may owe something to that order.", "The remaining notes are on the crystal's structure and ground state.", "The ground state's moments on plutonium are the spins alone, without the orbital moments that spin–orbit coupling brings. The real moments on plutonium, and their order, may be quite different, or they may vanish."]}, "run_times": {"this_property": ["HSE06 single point with band energies, 2 runs (16 atoms, 32 k-points, bands at 5 k-points, spin-polarised): 2.7 to 3.1 min each on 16 vCPUs (AMD EPYC).", "PBEsol+U single point, 2 runs (16 atoms, 12 k-points, spin-polarised): 12 to 16 s each on 4 vCPUs (Intel Xeon).", "PBEsol+U search for the lowest filling of the orbitals (16 atoms, 12 k-points, spin-polarised, light settings): 25 s on 4 vCPUs (Intel Xeon).", "r²SCAN single point with independent-particle optics, 2 runs (16 atoms, 200 k-points, spin-polarised): 82 s (1 k-point for the optics, 58 empty bands) and 20 min (84 empty bands, k·p interpolation between the k-points) on 16 vCPUs (Intel Xeon).", "Together these used 7.2 vCPU-hours."]}}